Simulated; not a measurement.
{"property": "adsorption energy", "adsorbate": "MoCl5", "adsorbate_name": "molybdenum pentachloride", "adsorbate_formula": "Cl5Mo", "surface": "bare Al(111)", "series": ["Adsorption of compounds of Mo on bare Al(111), changing the ligands", "Adsorption of the compounds MCl5 on bare Al(111), changing the central atom M", "Adsorption of MoCl5 on the close-packed faces of bare metals, changing the metal"], "definition": "The energy of the slab with one adsorbate, less those of the relaxed clean slab and the free adsorbate, so that a negative one means binding. It has no zero-point, thermal or spin–orbit term.", "method": "Plane-wave PAW DFT, with a dipole correction and Gaussian smearing of 0.2 eV, extrapolated to none. r²SCAN+rVV10 relaxed the slabs at a cutoff of 570 eV with a shifted 2×2 mesh, and their energies are single points with a Γ-centred 3×3 mesh. rev-vdW-DF2 and vdW-DF2 each relaxed the lowest structure and its references again, with no search of its own (so a looser form may be lower in it) and with the slab scaled to its own lattice, at 510 eV (570 for vdW-DF2). The free adsorbate is in a box, at Γ with 0.01 eV of smearing. The DFT code's cutoffs are the middle of a smooth edge, and its single points have its search for lower electronic states. Its runs with the adsorbate are spin-polarised, with a free moment.", "slab": "The slab was cut from the bulk crystal, with 4 atomic layers. The lowest 2 are held at the bulk's places. Its cell has 64 Al, and one adsorbate on one side, which is 0.91 per nm².", "search": "The learned potential PET-MAD with D3 and another learned potential proposed poses from 208 starts and 48 further moves. DFT took a few steps in 10 trials, and went on to relax 4. The search was for the whole molecule, and didn't look for its reactions, whose products may lie much lower. Starts were put in contact, so a barrier may lie between the gas and a structure here.", "known_errors": "Against 16 measured energies of NH₃ and small organic molecules on Cu, Ag, Au and Pt, r²SCAN+rVV10 failed our check. It missed them by 0.22 eV on average (31% of their mean), always binding too strongly, and changes between like cases by 0.22 eV (42%). The other methods' errors in the energies were 11% in rev-vdW-DF2, 34% in vdW-DF2 and 55% in RPBE (4 cases). None of those adsorbates had Cl or Mo. Against the RPA on its own structures, on Cu, Ru, Mo and TiN, r²SCAN+rVV10 bound molecules more strongly by 0.42 eV on average (44%, in 38 cases), and atoms and radicals by 0.45 eV (12%, in 17). rev-vdW-DF2 did so by 21% and 13%. In 70 random cases, two searches that were at least as thorough as this one differed by over 0.05 eV in five (by up to 1.2 eV, or about 50%), and in a sixth only one of them found a minimum with the molecule whole. So a lower structure is missed in a few per cent or more. In 25 cases, 1.3 to 2 times the area moved the energy by 0.02 eV on average (1%), and 0.19 at most. On ten metallic faces two more held layers moved CO's and O's energies by 0.06 eV on average (2%), and by 0.13 at most.", "doubts": ["Some of these results are doubtful; see the notes after them."], "adsorption_energy_eV": {"r²SCAN+rVV10": -3.8, "rev-vdW-DF2": -3.41, "vdW-DF2": -3.67}, "agreement": "The 3 functionals agree on the sign. They span 0.39 eV, or 10% of r²SCAN+rVV10's value.", "log10_of_the_desorption_rate_per_s": {"about": "Only an estimate, which takes the binding energy for the barrier. Its prefactor of 1e16 per second is assumed, and could be off by two or three powers of ten. Each 0.1 eV of error in the energy is about another, and r²SCAN+rVV10 mostly binds too strongly, so the true rate is probably higher, and may lie outside the range. A reaction may come first.", "150 °C": {"r²SCAN+rVV10": -29, "range_over_the_functionals": [-29, -25]}, "300 °C": {"r²SCAN+rVV10": -17, "range_over_the_functionals": [-17, -14]}}, "in_r²SCAN+rVV10": {"geometry": {"about": "A bond here is a distance within 0.4 Å of the sum of two covalent radii, or 0.3 Å with H.", "binding": "Its Mo is bonded to 1 Al of the surface; 4 of its Cl are each bonded to 1 Al of the surface.", "bonds_to_the_surface": {"adsorbate Mo (which had bonds to 5 Cl) to surface Al": {"ang": [2.75], "bond_index_ICOBI": [0.3]}, "adsorbate Cl (which had bonds to 1 Mo) to surface Al": {"ang": [2.34, 2.34, 2.34, 2.34], "bond_index_ICOBI": [0.53, 0.53, 0.53, 0.53]}}, "height_of_its_lowest_Cl_over_the_outermost_Al_ang": 2.52, "its_most_changed_bonds_free_and_adsorbed_ang": {"Mo–Cl": [[2.222, 2.5], [2.235, 2.503], [2.307, 2.504], [2.306, 2.502]]}, "largest_move_in_the_slab_but_for_H_ang": {"Al": 0.29}, "shortest_distance_to_its_periodic_images_ang": 6.46}, "parts_of_the_energy_eV": {"straining_the_slab": 0.52, "straining_the_adsorbate": 2.28, "between_its_periodic_images_without_the_slab": 0.0, "joining_the_two_in_those_shapes": -6.6}, "rVV10's_term_within_the_whole_eV": -0.51, "bader_charges_e": {"warning": "Some basins in these runs were ill defined or lay off the nuclei, so these charges are less sure than usual.", "net_on_the_adsorbate's_atoms": -2.18, "at_its_closest_bonds_before_and_after": {"adsorbate Mo (which had bonds to 5 Cl)": [2.08, 1.38], "adsorbate Cl (which had bonds to 1 Mo)": [-0.46, -0.76], "surface Al": [0.01, -0.27]}}, "dipole_of_the_free_adsorbate_debye": 0.6, "work_function_clean_and_covered_eV": [4.17, 5.48], "moments_muB": {"free_adsorbate": 1.0, "clean_slab": 0.0, "slab_with_the_adsorbate": 2.93, "of_which_on_the_adsorbate_by_hirshfeld": 2.85}, "vibrations": {"about": "Harmonic and unscaled. The slab is fixed but for atoms bonded to the adsorbate (unless 6.5 or more times as heavy as their partner), so some modes are partly the slab's. The zero-point change is with all of it fixed. The adsorbed list has only modes with over 12% of their kinetic energy on the adsorbate, so it may lack the Al–Mo and Al–Cl stretching against the surface, in which mostly the slab's lighter atom moves. Modes against the surface are rough, and those under 100 cm⁻¹ aren't listed.", "free_per_cm": [442, 415, 394, 383, 321, 184, 177, 175, 147, 123], "adsorbed_per_cm": [355, 307, 303, 302, 296, 284, 242, 232, 225, 222, 142, 122, 122, 114, 108, 105], "change_of_zero_point_energy_on_adsorption_eV": 0.0}, "other_relaxed_structures": [{"binding": "Its Mo is bonded to 3 Al of the surface; 4 of its Cl are each bonded to 1 Al of the surface.", "closest_bonds": ["adsorbate Mo (which had bonds to 5 Cl) to surface Al, 2.63 Å", "adsorbate Cl (which had bonds to 1 Mo) to surface Al, 2.29 Å"], "moment_muB": 2.13, "energy_from_the_same_zero_eV": -3.8}, {"binding": "Its Mo is bonded to 3 Al of the surface; 4 of its Cl are each bonded to 1 Al of the surface.", "closest_bonds": ["adsorbate Mo (which had bonds to 5 Cl) to surface Al, 2.63 Å", "adsorbate Mo (which had bonds to 5 Cl) to surface Al, 2.79 Å"], "moment_muB": 1.73, "energy_from_the_same_zero_eV": -3.72}], "structure": {"about": "In Å, from the slab's nearest atom, with z along the outward normal.", "cell_ang": [[11.281, 0.0, 0.0], [-5.641, 9.77, 0.0], [0.0, 0.0, 28.0]], "adsorbate": ["Mo 1.33 2.45 2.30", "Cl 3.78 1.94 2.29", "Cl 0.56 0.07 2.27", "Cl 2.11 4.83 2.27", "Cl -1.12 2.96 2.28", "Cl 1.33 2.46 4.63"], "nearest_atoms_of_the_slab": ["Al 0.00 0.00 0.00", "Al 4.16 2.40 0.03", "Al 2.72 4.91 0.01", "Al -1.45 2.52 0.00", "Al 1.34 2.45 -0.45", "Al -0.10 4.95 -0.43", "Al 2.80 -0.04 -0.43", "Al 1.36 7.38 -0.33", "Al 5.61 0.01 -0.33", "Al 1.36 -2.47 -0.34", "Al -2.91 4.91 -0.34"]}}, "as_the_other_functionals_relaxed_it": {"rev-vdW-DF2": {"lattice_longer_by_percent": 1.3, "bond_from_its_Mo_to_Al_ang": 2.73}, "vdW-DF2": {"lattice_longer_by_percent": 2.6, "binding": "4 of its Cl are each bonded to 1 Al of the surface; its Mo is bonded to 1 Al of the surface. Within the slab 32 Al–Al bonds opened and 2 Al–Al bonds formed.", "bond_from_its_Cl_to_Al_ang": 2.29}}, "orbital_levels_from_the_vacuum_eV": {"about": "An empty level within 1.2 eV of the vacuum is left out.", "r²SCAN+rVV10": {"free_adsorbate": {"highest_filled": -6.44, "lowest_empty": -5.95}}}, "notes_on_the_results": {"doubts": ["In vdW-DF2 the adsorbate moved the slab otherwise than in r²SCAN+rVV10, by up to 1.7 Å."]}, "runs_below": "They are those on the slab with its adsorbate, and any that ran out of memory. The references' had like inputs, and are left out with their warnings. The first steps were stopped after six on purpose, which the DFT code can call a failure.", "run_times": ["relaxations with a learned potential, and not DFT (70 atoms): 7 s on one shared H100.", "search for poses with the learned potential PET-MAD-S 1.6.0 and D3 (70 atoms): 516 s on 16 vCPUs (Intel Xeon).", "r²SCAN+rVV10 first steps from several poses in the DFT code, 3 runs (70 atoms): 373 to 1,063 s each on 8 vCPUs (AMD EPYC, Intel Xeon).", "r²SCAN+rVV10 relaxation, 2 runs (70 atoms): 57 to 296 s each on 8 vCPUs (AMD EPYC, Intel Xeon).", "r²SCAN+rVV10 forces at displaced structures, for vibrations, in the DFT code, 2 runs (70 atoms): 3,132 to 6,571 s each on 8 vCPUs (AMD EPYC, Intel Xeon).", "run in the DFT code that needed more memory, 2 runs: 639 to 899 s each on 8 vCPUs (Intel Xeon).", "r²SCAN+rVV10 single point, 2 runs (70 atoms): 205 to 262 s each on 16 vCPUs (AMD EPYC).", "r²SCAN+rVV10 single point, 2 runs (70 atoms): 567 to 684 s each on 8 vCPUs (Intel Xeon).", "rev-vdW-DF2 relaxation (70 atoms): 131 s on 8 vCPUs (Intel Xeon).", "rev-vdW-DF2 single point (70 atoms): 314 s on 8 vCPUs (Intel Xeon).", "vdW-DF2 relaxation (70 atoms): 865 s on 8 vCPUs (Intel Xeon).", "vdW-DF2 single point (70 atoms): 412 s on 8 vCPUs (Intel Xeon)."]}